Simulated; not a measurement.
{"formula": "PtGe", "space_group": "Pnma", "property": "orbital make-up of the electronic states", "method": {"name": "r²SCAN, with Löwdin's projections of the states", "program": "our DFT code", "known_error": "In our tests on 61 crystals, our DFT code and VASP agreed within 0.05 eV on a centre and 1 point on a share nine times in ten, but another choice of orbitals often changes a share by 10 to 60% of itself, and typically moves a centre by 0.1 eV, or by 0.3 for an early metal's d and 0.7 for a metal's p."}, "notes": ["Our DFT code projects the states on free atoms' orbitals, made orthogonal by Löwdin's method, and our own script averages over energy, so counts and shares are approximate.", "A shell's centre is the mean energy of the middle 80% of its filled states, over all its element's atoms, and its marks are the means around their 10% and 90% points. Its count includes its share of the bonds, so a formally empty shell has one too.", "Energies are from the Fermi level, and states are counted down to −12 eV, or −17 for Ge 4s and Ge 4p. A shell may have gaps between its marks, so its centre is a mean and needn't be a level. Weight in a distant band can pull a mark far out, and the centre too.", "Densities of states are of both spins, and are converged to about 5%, except beside narrow peaks and in dips. Those at the Fermi level are averaged over about 0.1 eV, so beside a steep edge they take in its tail.", "The rest of the states lies in shells that aren't named, such as most elements' outer s, or in no orbital, as between the atoms. Most metals' empty p shells aren't projected on, so their neighbours' counts and shares take in part of that weight.", "These states are calculated without spin–orbit coupling, which would split Pt 5d."], "structure": {"cell": {"a": 5.768, "b": 3.715, "c": 6.128}, "sites": [["Pt", "4c", 0.0031, 0.25, 0.1933], ["Ge", "4c", 0.3133, 0.25, 0.9128]], "relaxed_in": "r²SCAN", "starting_structure": "a measured one from the Crystallography Open Database"}, "values": {"filled_shells": {"Pt 5d": {"electrons_per_atom": 8.9, "centre_eV": -4.37, "lower_mark_eV": -6.7, "upper_mark_eV": -2.3}, "Ge 4s": {"electrons_per_atom": 1.5, "centre_eV": -9.51, "lower_mark_eV": -12.0, "upper_mark_eV": -2.7}, "Ge 4p": {"electrons_per_atom": 2.7, "centre_eV": -4.76, "lower_mark_eV": -8.4, "upper_mark_eV": -1.3}}, "states_at_the_fermi_level_per_eV_per_atom": 0.24, "mean_states_per_eV_per_atom_in_ranges_from_the_fermi_level": {"−1.5 to 0 eV": 0.26, "−0.3 to 0 eV": 0.23, "0 to 0.3 eV": 0.27, "0 to 1.5 eV": 0.36}, "shares_at_the_fermi_level_percent": {"Pt 5d": 43, "Ge 4p": 34, "Ge 4s": 17, "the rest": 7}, "states_at_the_fermi_level_per_eV_per_atom_of_its_element": {"Pt 5d": 0.2, "Ge 4s": 0.079, "Ge 4p": 0.16}}, "ground_state": {"method": "r²SCAN", "program": "our DFT code", "energy_above_hull_meV_per_atom": 0, "magnetic_order": "none"}, "notes_on_the_results": {"notes": ["Within 1.5 eV of the Fermi level the density of states, per eV and atom and averaged over about 0.1 eV, is highest (0.43) at the lower end of that range. Within 1.5 eV of the Fermi level it is lowest (0.20) at −1.05 eV."]}, "run_times": {"this_property": ["Our DFT code, r²SCAN single point with density of states (8 atoms, 360 k-points, 2,376-point k-mesh for the density of states): 27 s on 16 vCPUs (Intel Xeon)."]}}